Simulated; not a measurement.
{"formula": "Cs2BaPbSb2", "space_group": "Pmc2_1", "property": "Mössbauer parameters", "of": {"nucleus": "121Sb"}, "method": {"name": "r²SCAN+rVV10", "program": "dft", "known_error": "In our tests its isomer shifts missed 16 measured ones by 0.5 mm/s on average, and its quadrupole couplings missed 83 measured ones of various elements, three of them Sb's, by 10% in the median."}, "notes": ["The parameters are for atoms at rest. Velocities are for the γ ray of 37.13 keV. The coupling is eQVzz, for the ground level's tabulated quadrupole moment Q of −543 mb (Stone, IAEA, INDC(NDS)-0833, 2021). A site's number counts its element's sites in the structure's order.", "The isomer shift is against InSb, from the density at the nucleus by a straight line that is fitted to the measured shifts of 16 sites. In our tests that line put InSb itself at +0.47 mm/s, and not at zero. How well it ranks similar crystals hasn't been tested.", "Spin–orbit coupling is left out, which can move the gradients at and beside Pb and Sb. In our tests it moved some heavy elements' by next to nothing, and Bi's in Bi₂Se₃ by over half.", "The remaining notes are on the crystal's structure and ground state.", "The ground state's two gaps alone don't show whether spin–orbit coupling has inverted the bands.", "Without spin–orbit coupling, the gap in r²SCAN+rVV10 of a compound of Pb, Bi or Po can be far wider than the real one, as it is in PbTe and Bi₂Te₃.", "With spin–orbit coupling a gap in r²SCAN+rVV10 is usually too narrow, unless the bands are inverted, so it needn't be nearer the real one than the gap without."], "values": {"sites": {"Sb1": {"isomer_shift_mm_per_s": 0.03, "quadrupole_coupling_mm_per_s": 10.83, "Vzz_1e21_V_per_m2": -24.7, "asymmetry": 0.69, "Vzz_axis": "at 89° to its shortest bond (to Pb)"}, "Sb2": {"isomer_shift_mm_per_s": 0.51, "quadrupole_coupling_mm_per_s": -12.81, "Vzz_1e21_V_per_m2": 29.2, "asymmetry": 0.21, "Vzz_axis": "towards a neighbouring Pb"}}, "mean_isomer_shift_mm_per_s": 0.27}, "structure": {"cell": {"a": 4.885, "b": 10.497, "c": 9.902}, "sites": [["Cs", "2a", 0, 0.1895, 0], ["Cs", "2b", 0.5, 0.0853, 0.3119], ["Ba", "2a", 0, 0.4455, 0.4246], ["Pb", "2b", 0.5, 0.2965, 0.7296], ["Sb", "2a", 0, 0.1625, 0.5957], ["Sb", "2b", 0.5, 0.4318, 0.1488]], "relaxed_in": "r²SCAN+rVV10", "starting_structure": "a calculated one from the Alexandria database"}, "ground_state": {"method": "r²SCAN+rVV10", "program": "dft", "energy_above_hull_meV_per_atom": 0, "magnetic_order": "none"}, "notes_on_the_results": {"notes": ["By Löwdin's projections, Sb1's valence shell holds 1.60 s and 3.68 p electrons, of which the p orbital along the axis of Vzz holds 1.41 electrons, and the two across it 1.13 each on average; Sb2's valence shell holds 1.57 s and 3.82 p electrons, of which the p orbital along the axis of Vzz holds 1.04 electrons, and the two across it 1.39 each on average. These counts move charge from anions to cations, so they compare only between sites with like neighbours, and to about 0.03 electron. In our tests such counts followed large changes of a gradient, but not always those of about 10%. In a few test crystals an s electron was worth about −19 mm/s of shift, and a p electron +1."]}, "run_times": {"this_property": ["r²SCAN+rVV10 single point with electric field gradients (12 atoms, 72 k-points): 74 s on 4 vCPUs (Intel Xeon).", "r²SCAN+rVV10 single point (12 atoms, 72 k-points): 1.7 min on 4 vCPUs (Intel Xeon).", "Together these used 12 vCPU-minutes."]}}